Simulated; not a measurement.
{"formula": "TlCe4S8", "space_group": "C2/m", "property": "Bader charges", "method": {"name": "r²SCAN+rVV10, with Bader's analysis of the density", "program": "our DFT code", "known_error": "In our tests on over 100 crystals, our DFT code's and VASP's mean charges of an element differed by 0.01 e in the median, and by about 0.3 e at most, in perchlorates, where our DFT code's match a calculation with all the electrons."}, "notes": ["A Bader charge is not an oxidation state: in a salt it's usually smaller, and in an alloy it also counts how the atoms share the space.", "Our own script averages the atoms' charges, and gives any maximum of the density on a bond between two like atoms of a non-metal or metalloid to those atoms.", "Electrons between the atoms, as in an electride, count as an atom's unless the density has a maximum there.", "The values leave out spin–orbit coupling.", "The remaining notes are on the crystal's structure and ground state.", "r²SCAN leaves the 4f electron of trivalent Ce at the Fermi level, which can make an insulator a metal. A partly filled 4f shell has several states in r²SCAN, and a calculation can end in one that is up to 0.1 eV per atom above the lowest.", "r²SCAN+rVV10 can give a metal moments that are too large, or that the real one lacks, and can choose the wrong order."], "caution": "The crystal's structure or ground state is in some doubt; see the notes after the results.", "values": {"mean_charges_e": {"Tl": 0.66, "Ce": 1.96, "S": -1.06}, "mean_basin_volumes_Å3": {"Tl": 32.0, "Ce": 19.3, "S": 34.2}}, "structure": {"cell": {"a": 14.287, "b": 8.266, "c": 9.882, "beta": 134.88}, "sites": [["Tl", "2a", 0, 0, 0], ["Ce", "4h", 0, 0.2527, 0.5], ["Ce", "4i", 0.2703, 0, 0.5395], ["S", "4i", -0.0025, 0, 0.3182], ["S", "4i", 0.4738, 0, 0.292], ["S", "8j", 0.2395, 0.2344, 0.3037]], "relaxed_in": "r²SCAN+rVV10", "starting_structure": "a calculated one from the Alexandria database"}, "ground_state": {"method": "r²SCAN+rVV10", "program": "our DFT code", "energy_above_hull_meV_per_atom": 167, "magnetic_order": "ferromagnetic", "kind_of_order_is_decided_in_this_method": false}, "notes_on_the_results": {"notes": ["The basins leave out 7% of the cell, where the density is under 0.001 electrons per bohr³.", "The remaining notes are on the crystal's structure and ground state.", "The magnetic order is undecided, since the lowest states are too close to rank with confidence.", "The ground state's Fermi level lies less than 0.1 eV above a gap of about 0.8 eV, with 1 electron between them for every 13 atoms.", "Spin–orbit coupling takes the ground state's density of states at the Fermi level from 0.84 to 1.13 per eV per atom. So large a change may come from a sharp peak, and is then unreliable."]}, "run_times": {"this_property": ["Our DFT code, r²SCAN+rVV10 single point with Bader charges (13 atoms, 6×6×6 k-mesh, spin-polarised): 3.4 min on 16 vCPUs (Intel Xeon)."]}}